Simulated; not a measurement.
{"film": "amorphous In₂O₃", "guest": "Rb", "charge": "+1", "method": "Plane-wave PAW DFT in our DFT code, at Γ, in fixed periodic cells with one added atom of the guest. Many starts were proposed by a learned potential, and r²SCAN found every structure here, with a cutoff of 330 eV, coarse grids and a held total spin. Energies are single points at those structures, with a free spin and the program's search for lower electronic states, in r²SCAN, r²SCAN+rVV10 and PBEsol at 570 eV, and in HSE06 and DD-PBE0 at 510 eV. (The cutoffs are smooth, and the program's warnings quote their upper ends, 10% higher.) Another method may prefer another site, spin or path than r²SCAN's. DD-PBE0 is PBE0 with 1/ε∞ of exact exchange, here 0.23. A full shell with a wide gap was tested for a magnetic state only in r²SCAN. There is no spin–orbit coupling, and no thermal or zero-point term. A cell's highest filled and lowest empty Kohn–Sham levels are given where they lie at the guest, shifted for its images, which can put them outside the gap.", "cells": "The film is modelled by 6 periodic cells, with no surface, which were chosen from 8 for a low energy and a wide gap. First the learned potential PET-MAD-S 1.6 quenched them from the melt at a median rate of about 60 K/ps, with springs to keep hot anions from pairing. r²SCAN, in an earlier build of our DFT code, then aged each by keeping whichever of over 100 local disturbances lowered it, and r²SCAN+rVV10 relaxed it to zero stress. This record uses 2 of them.", "check_against_measurements": "This film and charge haven't been checked. In the method's main check, which it missed, singly charged ions' barriers in SiO₂ and As₂Se₃ were about a quarter too low. Six looser comparisons were from 56% too low to 31% too high, and four disputed or doubtful measurements were missed by factors of 2 to 9.", "known_errors": "Cells' barriers scatter by a median 21% of their mean. A missed chain leaves a barrier too high, and a missed site too low. Searched twice as hard from another seed, 11 barriers under 2.8 eV moved by a mean of 7% (37% at worst). Higher ones are usually too high: 11 moved by a mean of 12% (39% at worst), mostly downwards. The RPA, at r²SCAN's structures, differed from 113 full shells' barriers by a mean of 4%, and VASP's r²SCAN from 14 barriers by 1%. In cells four times as large, 9 barriers at charge +1 moved by a mean of 1.4%, and 3 other saddles weren't found again. Real films have rarer and deeper traps, and other defects, than a few small cells do.", "film_alone": {"atoms_in_a_cell": {"In": 42, "O": 63}, "density_g_per_cm3": 7.13, "r²SCAN_permittivity_at_Γ_as_a_median_of_three_cells": {"static": 15.25, "optical": 4.4}, "gap_at_Γ_eV": {"r²SCAN": 1.14, "r²SCAN+rVV10": 1.1, "PBEsol": 0.56, "HSE06": 2.1, "DD-PBE0": 2.64}}, "definitions": "A cell's barrier is the highest top on the lowest chain of hops found that takes the guest from its lowest site to a site at least 10 Å away, and counts from the lowest site. The search, in r²SCAN, pulled the guest from the low sites in many directions, ran elastic bands between some of them, converged the saddles that mattered, and relaxed to both sides of each. The other methods were run only at the first site and r²SCAN's one or two highest tops, so they can miss their own highest. It's that atom's own barrier, with no field and no other defect. The charge is the whole cell's, and the barrier has no correction for its images. The film's strain energy is that of its atoms as they stand, with the guest taken away, over the untouched film. Its lasting change compares the last site with the first, each emptied and relaxed. Two of the film's atoms count as bonded up to 0.33 Å over their covalent radii's sum, unless both are Si, Ge, B or P and they share two or more N, O or C neighbours. A bond is listed as broken or made only if their distance also changes by over 0.5 Å, and a metal's contacts with metals, Si or Ge aren't listed.", "this_charge's_mean_energy_over_the_stablest_at_mid-gap_eV": {"r²SCAN": 0.0, "HSE06": 0.0}, "mean_barrier_eV": {"r²SCAN": 3.61, "r²SCAN+rVV10": 3.61, "PBEsol": 3.39, "HSE06": 3.51, "DD-PBE0": 3.51}, "methods_spread_percent_of_r²SCAN's": 6, "methods_agree_on_the_cells'_order": true, "rates": {"about": "log₁₀ of the rate a second of such a move, from each method's mean barrier, with an assumed prefactor of 10¹³ a second, no field, and the film and the charge unchanged. An error of 0.2 eV is 1.5 powers of ten at 400 °C.", "100 °C": {"r²SCAN": -35.8, "r²SCAN+rVV10": -35.8, "PBEsol": -32.8, "HSE06": -34.4, "DD-PBE0": -34.4, "r²SCAN's_slowest_and_fastest_cells": [-45.2, -26.4]}, "400 °C": {"r²SCAN": -14.0, "r²SCAN+rVV10": -14.0, "PBEsol": -12.4, "HSE06": -13.3, "DD-PBE0": -13.3, "r²SCAN's_slowest_and_fastest_cells": [-19.3, -8.8]}}, "by_cell": {"cell 1": {"search": "6 paths that a learned potential proposed, 190 pulls and 8 bands met 127 sites and 38 converged saddles, in 9,346 force calls, of which the last 4,823 gained little or nothing.", "barrier_eV": {"r²SCAN": 2.91, "r²SCAN+rVV10": 2.91, "PBEsol": 2.74, "HSE06": 2.87, "DD-PBE0": 2.86}, "r²SCAN": {"lowest_site": {"film's_bonds_changed": {"broken": {"In–O": 2}}, "neighbours_Å": "O 2.50, O 2.51, O 2.52, O 2.71, O 2.72, In 2.76, O 2.85, O 2.95, In 3.02, O 3.18", "guest's_Bader_charge_e": 0.78, "cell's_moment_μB": 0, "film's_strain_energy_eV": 1.65, "atoms_within_3.6_Å_of_the_guest_xyz": "O 1.68 -1.85 0.23; O -2.22 -0.36 1.11; O 1.54 1.27 1.55; O 0.60 2.20 -1.46; O 0.86 -0.48 -2.53; In -0.76 0.89 -2.50; O -1.36 2.27 1.05; O 0.24 -1.27 2.65; In 0.05 -2.77 1.07; In -1.05 0.45 2.80; In 2.28 2.20 -0.11; O -1.75 -1.04 -2.44; In 2.63 -1.30 -1.59; O -2.32 1.91 -1.59; In -3.26 1.37 0.49"}, "highest_top": {"distance_from_the_lowest_site_Å": 1.3, "film's_bonds_changed_since_then": {"broken": {"In–O": 9}, "made": {"In–O": 9}}, "neighbours_Å": "O 2.35, O 2.47, O 2.54, O 2.69, In 2.76, O 3.02, O 3.02, O 3.24, O 3.27, O 3.33", "guest's_Bader_charge_e": 0.76, "cell's_moment_μB": 0, "film's_strain_energy_eV": 4.18, "atoms_within_3.6_Å_of_the_guest_xyz": "O 0.98 1.79 1.17; O -1.34 -0.92 1.86; O 0.43 -2.27 -1.07; O -0.30 -0.32 -2.66; In -1.57 -1.74 -1.46; In 1.41 2.45 -0.74; O 2.47 0.76 -1.56; O -2.98 -0.27 -0.47; In -1.87 1.05 2.17; In 1.63 -1.07 -2.53; O 2.88 -0.86 1.22; O -0.29 2.52 -2.07; O -2.14 2.50 0.48; In 2.25 0.67 2.46; In 1.94 -2.83 0.25; In -1.73 1.09 -2.86"}, "hops": [{"top_eV": 2.91, "neighbours_at_the_top_Å": "O 2.35, O 2.47, O 2.54, O 2.69, In 2.76, O 3.02, O 3.02, O 3.24, O 3.27, O 3.33", "next_site_eV": 1.28, "neighbours_there_Å": "O 2.59, O 2.62, O 2.64, O 2.77, O 2.84, In 2.91, In 2.93, O 2.96, O 3.01, O 3.44", "guest_moves_Å": 3.1, "film's_largest_move_Å": 1.9, "lesser_sites_passed": 3}, {"top_eV": 2.01, "neighbours_at_the_top_Å": "O 2.50, O 2.53, O 2.54, O 2.57, O 2.66, O 2.84, In 2.87, In 2.96, O 3.04", "next_site_eV": 0.8, "neighbours_there_Å": "O 2.49, O 2.57, O 2.66, O 2.70, O 2.73, O 2.90, In 2.98, O 3.11, O 3.11", "guest_moves_Å": 3.1, "film's_largest_move_Å": 1.9, "lesser_sites_passed": 5}, {"top_eV": 1.45, "neighbours_at_the_top_Å": "O 2.44, O 2.51, O 2.56, O 2.69, O 2.73, In 2.80, In 2.90, O 2.97, O 3.24, O 3.32, In 3.38", "next_site_eV": 0.45, "neighbours_there_Å": "O 2.60, O 2.62, O 2.63, O 2.66, O 2.76, O 2.84, In 2.94, In 2.95, O 3.01, In 3.04, O 3.06, O 3.41", "guest_moves_Å": 2.2, "film's_largest_move_Å": 1.7, "lesser_sites_passed": 2}, {"top_eV": 2.14, "neighbours_at_the_top_Å": "O 2.45, O 2.62, O 2.65, O 2.75, In 2.79, In 2.85, O 2.85, O 2.97, O 3.00, In 3.10, O 3.13", "next_site_eV": 1.28, "neighbours_there_Å": "O 2.54, O 2.71, O 2.73, O 2.83, In 2.89, O 2.95, O 3.03, O 3.10, O 3.29", "guest_moves_Å": 3.0, "film's_largest_move_Å": 2.0, "lesser_sites_passed": 8}, {"top_eV": 2.12, "neighbours_at_the_top_Å": "O 2.52, O 2.53, O 2.62, O 2.74, O 2.82, In 2.86, In 3.02, O 3.13, O 3.21, O 3.28, O 3.29", "next_site_eV": 0.82, "neighbours_there_Å": "O 2.54, O 2.59, O 2.71, O 2.75, O 2.79, O 2.90, O 3.03, In 3.03, In 3.06, In 3.13, O 3.15", "guest_moves_Å": 0.8, "film's_largest_move_Å": 2.4, "lesser_sites_passed": 2}, {"top_eV": 2.6, "neighbours_at_the_top_Å": "O 2.40, O 2.51, O 2.71, O 2.79, In 2.93, In 3.01, O 3.05, O 3.11, In 3.19, O 3.23, O 3.30", "next_site_eV": 2.01, "neighbours_there_Å": "O 2.46, O 2.53, O 2.60, O 2.65, O 2.69, O 2.74, In 2.90, In 3.03, O 3.04, O 3.06", "guest_moves_Å": 4.3, "film's_largest_move_Å": 2.0, "lesser_sites_passed": 4}], "film's_bonds_changed_at_the_end": {"broken": {"In–O": 11}, "made": {"In–O": 13}}, "lasting_change_in_the_film_eV": 0.0}}, "cell 2": {"search": "6 paths that a learned potential proposed, 156 pulls and 8 bands met 109 sites and 31 converged saddles, in 9,457 force calls, of which the last 4,819 gained little or nothing.", "barrier_eV": {"r²SCAN": 4.31, "r²SCAN+rVV10": 4.31, "PBEsol": 4.05, "HSE06": 4.16, "DD-PBE0": 4.17}, "r²SCAN": {"lowest_site": {"film's_bonds_changed": {"broken": {"In–O": 6}, "made": {"In–O": 7}}, "neighbours_Å": "O 2.59, O 2.64, O 2.68, O 2.76, O 2.77, O 2.86, O 3.01, O 3.37", "guest's_Bader_charge_e": 0.82, "cell's_moment_μB": 0, "film's_strain_energy_eV": 1.88, "atoms_within_3.6_Å_of_the_guest_xyz": "O -0.76 1.11 2.22; O 1.81 -0.77 -1.75; O 2.14 1.05 1.23; O -0.33 2.07 -1.81; O -0.49 -1.83 2.02; O -1.20 -2.43 -0.94; O -2.92 -0.03 0.74; In 0.53 -2.24 -2.25; In 1.12 0.87 -2.95; O -0.71 -0.24 -3.29; In -2.34 2.05 1.33; In -2.96 -1.38 -0.94; In -1.98 -0.57 2.71; O 2.66 1.75 -1.53; In 1.10 1.71 2.95"}, "highest_top": {"distance_from_the_lowest_site_Å": 6.8, "film's_bonds_changed_since_then": {"broken": {"In–O": 11}, "made": {"In–O": 7}}, "neighbours_Å": "O 2.50, O 2.56, O 2.72, O 2.79, In 2.79, O 2.81, In 2.88, O 2.91, In 2.95, In 2.95, O 3.01, O 3.06", "guest's_Bader_charge_e": 0.76, "cell's_moment_μB": 0, "film's_strain_energy_eV": 3.62, "atoms_within_3.6_Å_of_the_guest_xyz": "O -2.39 -0.28 0.69; O 2.49 -0.31 0.49; O 1.45 0.06 -2.31; O 0.74 -0.77 2.57; In 1.78 1.01 1.90; O 1.33 2.46 0.27; In 0.43 -1.84 -2.17; O -1.33 0.37 -2.56; In 0.15 1.78 -2.35; In -1.34 -1.24 2.32; O -1.48 -2.36 -1.14; O -1.46 2.66 -0.37; In -2.72 -0.51 -1.35; O 1.43 -2.93 -0.66; In -2.75 1.71 1.25"}, "hops": [{"top_eV": 4.19, "neighbours_at_the_top_Å": "O 2.50, O 2.52, O 2.55, O 2.63, O 2.76, O 2.86, O 3.35", "next_site_eV": 1.81, "neighbours_there_Å": "O 2.50, O 2.54, O 2.62, O 2.65, O 2.69, O 2.90, O 2.94", "guest_moves_Å": 4.3, "film's_largest_move_Å": 2.8, "lesser_sites_passed": 2}, {"top_eV": 3.68, "neighbours_at_the_top_Å": "O 2.35, O 2.49, O 2.52, O 2.72, O 2.72, In 2.87, O 3.17, O 3.23", "next_site_eV": 1.55, "neighbours_there_Å": "O 2.58, O 2.60, O 2.61, O 2.63, O 2.65, O 2.87, In 3.10, O 3.40", "guest_moves_Å": 3.5, "film's_largest_move_Å": 2.6, "lesser_sites_passed": 5}, {"top_eV": 3.0, "neighbours_at_the_top_Å": "O 2.51, O 2.57, O 2.61, O 2.61, O 2.68, O 2.75, O 3.12", "next_site_eV": 2.06, "neighbours_there_Å": "O 2.56, O 2.58, O 2.60, O 2.64, O 2.67, O 2.81, O 2.83, O 3.02", "guest_moves_Å": 3.2, "film's_largest_move_Å": 2.7, "lesser_sites_passed": 3}, {"top_eV": 4.31, "neighbours_at_the_top_Å": "O 2.50, O 2.56, O 2.72, O 2.79, In 2.79, O 2.81, In 2.88, O 2.91, In 2.95, In 2.95, O 3.01, O 3.06", "next_site_eV": 3.78, "neighbours_there_Å": "O 2.42, O 2.46, O 2.51, O 2.53, O 2.69, In 2.71, O 2.73, O 2.78, In 2.78, In 2.89, O 3.21", "guest_moves_Å": 3.4, "film's_largest_move_Å": 3.3, "lesser_sites_passed": 1}, {"top_eV": 4.19, "neighbours_at_the_top_Å": "O 2.42, O 2.47, O 2.55, O 2.57, O 2.80, In 2.82, O 2.86, O 2.92, In 2.94", "next_site_eV": 1.03, "neighbours_there_Å": "O 2.49, O 2.54, O 2.57, O 2.65, O 2.71, O 2.79, O 2.90, O 3.26", "guest_moves_Å": 1.7, "film's_largest_move_Å": 2.8}, {"top_eV": 3.61, "neighbours_at_the_top_Å": "O 2.43, O 2.43, O 2.55, O 2.70, O 2.78, O 2.81, O 2.82, In 2.83, In 2.96", "next_site_eV": 3.56, "neighbours_there_Å": "O 2.44, O 2.45, O 2.59, O 2.66, O 2.77, O 2.86, In 2.87, O 2.92", "guest_moves_Å": 3.4, "film's_largest_move_Å": 1.7, "lesser_sites_passed": 1}], "film's_bonds_changed_at_the_end": {"broken": {"In–O": 30}, "made": {"In–O": 30}}, "lasting_change_in_the_film_eV": 0.26}}}, "run_times": ["further relaxations at one charge, in r²SCAN at the searches' cutoff, in our DFT code, 2 runs (106 atoms): 83 to 89 s each on one H100.", "a stretch of the search for hops, in r²SCAN at the searches' cutoff, in our DFT code, 4 runs (106 atoms): 316 to 574 s each on one H100.", "searches for saddles and their ends with a learned potential, and not DFT, 4 runs (106 atoms): 478 to 598 s each on one shared H100.", "saddles from proposed paths, in r²SCAN at the searches' cutoff, in our DFT code, 2 runs (106 atoms): 120 to 135 s each on one H100.", "single points in r²SCAN, with the search for lower states, in our DFT code, 7 runs (105 to 106 atoms): 96 to 440 s each on 8 vCPUs (AMD EPYC 9755).", "single points in r²SCAN, then r²SCAN+rVV10, then PBEsol, with the search for lower states, in our DFT code, 5 runs (106 atoms): 114 to 205 s each on 8 vCPUs (AMD EPYC 9755).", "single points in HSE06, then DD-PBE0, with the search for lower states, in our DFT code, 5 runs (106 atoms): 27 to 43 s each on one H100.", "relaxations of the film with the guest taken out, in r²SCAN at the searches' cutoff, in our DFT code, 2 runs (105 atoms): 333 to 482 s each on 4 vCPUs (AMD EPYC 9755)."]}